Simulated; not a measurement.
{"formula": "Y4GaCSb", "space_group": "Cmcm", "property": "plasma frequency and Fermi velocity", "method": {"name": "r²SCAN", "program": "The DFT code and BoltzTraP2 26.3.1", "known_error": "In our tests on 28 metals, its plasma frequencies missed the measured ones by 13% in the median and were mostly too high, most of all in the magnets Fe and FeSn, at 1.7 and 2.6 times the measured."}, "notes": ["BoltzTraP2 interpolated the bands from 754 irreducible k-points. The sums over the Fermi surface are at 300 K, without spin–orbit coupling. The plasma frequency is Drude's, unscreened. All electrons are taken to have one mean free path λ, which isn't calculated. Correlations that make electrons heavier are left out."], "caution": "Some of these results are doubtful; see the notes after them.", "values": {"plasma_frequency_eV": 1.31, "rms_fermi_velocity_1e5_m_per_s": 3.8, "resistivity_times_mean_free_path_1e-16_ohm_m2": 115, "lowest_plasma_frequency_eV": 1.09, "highest_plasma_frequency_eV": 1.63, "resistivity_times_mean_free_path_along_best_axis_1e-16_ohm_m2": 84.0, "resistivity_times_mean_free_path_along_worst_axis_1e-16_ohm_m2": 144}, "structure": {"cell": {"a": 6.717, "b": 15.567, "c": 6.722}, "sites": [["Y", "4c", 0, 0.0817, 0.25], ["Y", "4c", 0, 0.4087, 0.25], ["Y", "8d", 0.25, 0.25, 0], ["Ga", "4c", 0, 0.8845, 0.25], ["C", "4c", 0, 0.2508, 0.25], ["Sb", "4c", 0, 0.6083, 0.25]], "relaxed_in": "r²SCAN", "starting_structure": "a calculated one from the Alexandria database"}, "ground_state": {"method": "r²SCAN", "program": "dft", "energy_above_hull_meV_per_atom": 28, "magnetic_order": "none"}, "notes_on_the_results": {"notes": ["The plasma frequency is 1.63 eV along b, 1.13 along a and 1.09 along c, with a root mean square of 1.31. On their own k-mesh, these sums have 0.11 states per eV and atom at the Fermi level.", "The resistivity times λ is 84.0 × 10⁻¹⁶ Ω m² along b, 139 along a and 144 along c, with a harmonic mean of 115.", "In this method it has few carriers, whose number rests on a slight overlap of the bands, so these figures are only rough."]}, "run_times": {"this_property": ["r²SCAN single point with band energies, 7 runs (14 atoms, 144 k-points): from 14 s (bands at 42 k-points) to 30 s (bands at 320 k-points) on 16 vCPUs (AMD EPYC), summing to 2.9 min.", "BoltzTraP2, band interpolation and Boltzmann transport, 4 runs (14 atoms, 7 bands): from 3 s (42 irreducible k-points) to 5 s (754 irreducible k-points) on 4 vCPUs (AMD EPYC), summing to 14 s.", "Together these used 47 vCPU-minutes."]}}